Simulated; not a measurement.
{"formula": "C21H15FO2S", "space_group": "P2_1", "property": "relaxed structure and formation energy", "method": {"name": "r²SCAN+rVV10", "program": "dft", "known_error": "On molecular and organic crystals with hydrogen in our tests, none with a Hubbard U, it put 14 formation energies 0.1 eV per atom below their measured enthalpies, and made volumes 5% too small, on average. Its competing phases and elements may have used any of our builds. Put on one zero, their energies agreed within 0.13 meV per atom in nine of ten, but about one magnetic run in fifty ended in another state."}, "notes": ["The hull is built from a list of measured and predicted phases of these elements, in the same method. Most of those were relaxed by a learned potential and then loosely by DFT, which in a few left the potential's cell as it was.", "The formation energy leaves out zero-point energy, which matters with so much hydrogen.", "The cohesive energy is relative to free atoms, and not to free molecules.", "An organic compound can lie far above the hull and still keep, since its bonds change only over high barriers.", "The groups are judged by their atoms' distances, and leave out bonds to metals.", "A label such as C1 counts that element's sites, in the structure's order.", "The formation energy is relative to graphite, H₂ molecules, O₂ molecules, orthorhombic S₈ and F₂ molecules.", "Our list of phases has no other structure of this formula, so none was compared.", "In a crystal of molecules, the gap in r²SCAN+rVV10 was typically 35 to 45% narrower than by G₀W₀ in our tests."], "values": {"formation_energy_eV_per_atom": -0.107, "energy_above_hull_meV_per_atom": 224, "cohesive_energy_eV_per_atom": 5.27, "band_gap_eV": 2.92, "gap_is_direct": false, "least_direct_gap_eV": 2.98, "density_g_per_cm3": 1.51, "volume_Å3_per_atom": 9.64, "magnetic_order": "none", "covalent_groups_of_non_metals_per_formula_unit": {"C21H15FO2S": 1}, "dimensions_of_bonding": 0, "is_polar": true, "nearest_neighbours_Å": {"C–H": 1.08, "C–F": 1.35, "C–C": 1.37, "C–O": 1.37, "O–S": 1.5}, "neighbours": {"C1, C6, C7, C10, C14, C15, C16, C17, C18, C19, C20 and C21": "1 H at 1.08 to 1.09 Å and 2 C at 1.38 to 1.41 Å (C–C–C 116 to 122°)", "C2, C9, C11 and C13": "3 C at 1.39 to 1.48 Å", "C3": "3 H at 1.09 Å and 1 S at 1.80 Å", "C4 and C8": "1 O at 1.37 Å and 2 C at 1.37 to 1.45 Å", "C5": "2 C at 1.37 and 1.44 Å (107° apart) and 1 S at 1.76 Å", "C12": "1 F at 1.35 Å and 2 C at 1.38 Å", "H1, H2, H3, H4, H5, H6, H7, H8, H9, H10, H11, H12, H13, H14 and H15": "1 C at 1.08 to 1.09 Å", "O1": "1 S at 1.50 Å", "O2": "2 C at 1.37 Å (107° apart)", "S": "1 O at 1.50 Å and 2 C at 1.76 and 1.80 Å", "F": "1 C at 1.35 Å"}, "lowest_mixture_of_other_formulas": [{"formula": "C", "share_of_atoms": 0.463}, {"formula": "CH4", "space_group": "I-43m", "share_of_atoms": 0.312, "formation_energy_eV_per_atom": -0.258, "structure_is_from": "the Materials Project"}, {"formula": "(H3O)F", "space_group": "Pnma", "share_of_atoms": 0.125, "formation_energy_eV_per_atom": -1.363, "structure_is_from": "the Materials Project"}, {"formula": "H2O", "space_group": "R-3", "share_of_atoms": 0.075, "formation_energy_eV_per_atom": -1.067, "structure_is_from": "the Materials Project"}, {"formula": "S", "share_of_atoms": 0.025}], "energy_above_that_mixture_meV_per_atom": 224}, "structure": {"cell": {"a": 9.954, "b": 6.865, "c": 11.902, "beta": 108.58}, "sites": [["C", "2a", -0.0115, 0.0091, 0.078], ["C", "2a", 0.009, 0.0234, 0.8789], ["C", "2a", 0.036, 0.8363, 0.6293], ["C", "2a", 0.0712, 0.5173, 0.0437], ["C", "2a", 0.0931, 0.528, 0.2377], ["C", "2a", 0.1354, 0.0063, 0.122], ["C", "2a", 0.1564, 0.0244, 0.9247], ["C", "2a", 0.225, 0.5237, 0.2237], ["C", "2a", 0.2207, 0.0134, 0.0473], ["C", "2a", 0.3269, 0.4876, 0.8018], ["C", "2a", 0.3673, 0.5176, 0.3066], ["C", "2a", 0.362, 0, 0.5351], ["C", "2a", 0.3766, 0.0073, 0.0979], ["C", "2a", 0.3801, 0.0733, 0.6473], ["C", "2a", 0.3933, 0.4182, 0.916], ["C", "2a", 0.3915, 0.4425, 0.4209], ["C", "2a", 0.4084, 0.5691, 0.7384], ["C", "2a", 0.4453, 0.0793, 0.2118], ["C", "2a", 0.4602, 0.9273, 0.0345], ["C", "2a", 0.4727, 0.9331, 0.4993], ["C", "2a", 0.4833, 0.5802, 0.2731], ["H", "2a", 0.0403, 0.2181, 0.3816], ["H", "2a", 0.0754, 0.5004, 0.8637], ["H", "2a", 0.0738, 0.8413, 0.553], ["H", "2a", 0.1231, 0.8209, 0.7119], ["H", "2a", 0.1854, 0.993, 0.2169], ["H", "2a", 0.22, 0.0382, 0.8664], ["H", "2a", 0.2135, 0.4716, 0.7607], ["H", "2a", 0.2893, 0.1254, 0.6702], ["H", "2a", 0.3042, 0.3868, 0.4471], ["H", "2a", 0.3314, 0.3541, 0.9665], ["H", "2a", 0.3582, 0.6235, 0.6492], ["H", "2a", 0.3836, 0.1446, 0.262], ["H", "2a", 0.4106, 0.8652, 0.9472], ["H", "2a", 0.4529, 0.8737, 0.4113], ["H", "2a", 0.4661, 0.6369, 0.1847], ["O", "2a", 0.0595, 0.2192, 0.656], ["O", "2a", 0.2128, 0.5179, 0.1058], ["S", "2a", 0.053, 0.5651, 0.3701], ["F", "2a", 0.2297, -0.0073, 0.4559]], "relaxed_in": "r²SCAN+rVV10", "before_relaxation": {"source": "a measured one from the Crystallography Open Database", "space_group": "P2_1", "cell": {"a": 10.148, "b": 7.117, "c": 11.991, "beta": 110.05}, "sites": [["C", "2a", 0.0025, 0, 0.0824], ["C", "2a", 0.0141, 0.0232, 0.8827], ["C", "2a", 0.0225, 0.8504, 0.6244], ["C", "2a", 0.061, 0.5114, 0.0398], ["C", "2a", 0.0912, 0.5314, 0.2345], ["C", "2a", 0.1477, 0.0002, 0.1253], ["C", "2a", 0.1605, 0.0264, 0.9275], ["C", "2a", 0.2188, 0.5231, 0.2204], ["C", "2a", 0.2287, 0.0133, 0.0502], ["C", "2a", 0.3212, 0.4953, 0.8015], ["C", "2a", 0.3634, 0.5194, 0.3035], ["C", "2a", 0.3647, 0.0064, 0.5397], ["C", "2a", 0.3845, 0.0101, 0.1005], ["C", "2a", 0.3882, 0.0785, 0.6515], ["C", "2a", 0.3903, 0.423, 0.9137], ["C", "2a", 0.393, 0.4447, 0.4174], ["C", "2a", 0.398, 0.5777, 0.7384], ["C", "2a", 0.4562, 0.0849, 0.2124], ["C", "2a", 0.4644, 0.9293, 0.0378], ["C", "2a", 0.4711, 0.9374, 0.5035], ["C", "2a", 0.4748, 0.5839, 0.2695], ["H", "2a", 0.0438, 0.2513, 0.3817], ["H", "2a", 0.0495, 0.4927, 0.8672], ["H", "2a", 0.051, 0.8486, 0.5559], ["H", "2a", 0.103, 0.8326, 0.6947], ["H", "2a", 0.1939, 0.9913, 0.2068], ["H", "2a", 0.2117, 0.0371, 0.8766], ["H", "2a", 0.224, 0.4887, 0.7686], ["H", "2a", 0.3143, 0.1224, 0.6735], ["H", "2a", 0.3201, 0.3993, 0.4402], ["H", "2a", 0.339, 0.37, 0.9568], ["H", "2a", 0.3522, 0.6279, 0.6635], ["H", "2a", 0.4056, 0.1409, 0.2552], ["H", "2a", 0.4194, 0.8792, 0.9627], ["H", "2a", 0.4516, 0.8875, 0.4278], ["H", "2a", 0.4566, 0.6306, 0.1932], ["O", "2a", 0.0573, 0.2151, 0.661], ["O", "2a", 0.2036, 0.5109, 0.1016], ["S", "2a", 0.0575, 0.5725, 0.3674], ["F", "2a", 0.2315, 0.0001, 0.4609]]}}, "measured": ["Measured at 173 K: a = 10.148 Å, b = 7.117 Å, c = 11.991 Å and β = 110.05° (Choi et al., Acta Crystallographica E, 2010; COD 2225830). The relaxed volume is 5.2% smaller. In the measured cell, the relaxed fractional coordinates put every atom but H within 0.16 Å of its measured place, and every H within 0.29 Å. A measured place of H is often rough, above all where it was found with X-rays, which hardly see H and put it too near the atom that it is bonded to."], "notes_on_the_results": {"notes": ["DFT reaches this structure both by itself and after a learned potential has taken the relaxation's first steps. No distortion of lower symmetry was looked for, except any that an order of spins or orbitals brings, so the crystal may be unstable against one.", "Its volume ends 5% smaller than in the measured structure from which it began. The calculation leaves out thermal and zero-point expansion.", "The strongest bonds, judged by their lengths, form separate C₂₁H₁₅O₂SF groups, and the shortest contact between those is H–H at 2.12 Å. Between atoms other than H it is C–O at 3.25 Å.", "No moments survive from a start with parallel spins.", "The band gap is indirect, from the zone-boundary point k = (0.5, 0, 0) to Γ. The least direct gap lies at a point near k = (0.18, 0, 0.24). Here k is in the reciprocal axes of the conventional cell."]}, "run_times": {"relaxation_and_ground_state": ["The learned potential PET-MAD, first guess at the structure, which DFT may not use (80 atoms): 38 s on 4 vCPUs (Intel Xeon).", "r²SCAN+rVV10 single point, 2 runs (80 atoms, 12 k-points, spin-polarised): 21 to 34 s each on 16 vCPUs.", "r²SCAN+rVV10 relaxation, 4 runs (80 atoms): from 15 s (12 k-points, 2 steps) to 43 s (12 k-points, 15 steps) on 16 vCPUs, summing to 1.9 min.", "r²SCAN+rVV10 single point with band energies, 2 runs (80 atoms, 12 k-points): 16 s (bands at 22 k-points) and 30 s (bands at 60 k-points) on 16 vCPUs (AMD EPYC).", "Together these used 59 vCPU-minutes."]}}